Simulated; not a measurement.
{"step": "Al(iPr-amd)* → Al* + iPr-amd*", "abbreviations": {"iPr-amd": "N,N'-diisopropylacetamidinate, C8H17N2"}, "face": "η₂-CuAl(001)", "about": "Part of a network of reactions for the thermal atomic layer deposition of CuAl on itself. The slab was cut from the crystal at rev-vdW-DF2's lattice (a = 12.064, b = 4.085, c = 6.914 Å), and is 11.3 Å thick, with its lowest 70% of atoms held and Al and Cu outermost. That cell is monoclinic, with β = 124.9°. In rev-vdW-DF2 it had the lowest surface energy of 43 endings of 6 low-index faces that aren't polar, each in its smallest cell, at chemical potentials midway between those of the film's equilibria with its two neighbouring solids. In rev-vdW-DF2's tests of this slab with Cl, CO and an adatom, a finer k-mesh than the energies' moved an energy of adsorption by up to 0.02 eV (1.6%), a wider cell (where the site was the same) by 0.01 eV (1.1%), and more held layers by 0.05 eV (3.6%), where the percentages are of those energies' mean size. The film is taken to be this form of the crystal, though it may grow in another, or be amorphous.", "method": "Plane-wave PAW DFT in our DFT code. rev-vdW-DF2 made the structures and vibrations, from starts that learned potentials proposed, and r²SCAN+rVV10, optB88-vdW and RPBE are single points on those structures. optB88-vdW is close kin to rev-vdW-DF2, so their agreement shows little, and RPBE has no dispersion, so it binds large fragments too weakly. A star marks what is adsorbed. Each fragment is alone in its cell on a clean face, where a film that grows is crowded and rough. Energies are electronic, with no zero-point energy unless they say so. The slab is Al72Cu66, with its lowest 96 atoms held, in a cell of 1.48 nm² by 30 Å, with a dipole correction. Its k-mesh is 2×2 shifted for structures and 3×3 shifted for energies, which are extrapolated from a Gaussian smearing of 0.2 eV. Each energy had a search for lower electronic states. rev-vdW-DF2's also tested for a magnet, and the other methods have spin only where it found one. Wavenumbers are with the slab held still, so by the reduced mass the stretch of a bond to one of its atoms is too low, by up to about half where that atom is much the lighter. Reactants and products are each at their lowest found, and apart, from runs that aren't among those timed here. Atoms count as bonded within 1.22 times the sum of their covalent radii plus 0.1 Å, and hollows of different stacking aren't told apart.", "search": "The learned potential PET-MAD began 32 scans, and refined the lowest, which it also tried at 24 other places. Another learned potential climbed from 32 copies of the lowest tops. DFT tried 3 of the lowest paths, and a lower one may exist. Moves between sites and conformers are taken to be faster than the step. One calculator jumped between all these structures, which is the likely cause of any warning on its trajectory's energy.", "known_errors": ["Against 15 barriers of small molecules on Ru, Rh, Ir and NiAl, derived from measurements (three are those of functionals that match molecular beams, one of them RPBE), the mean absolute error was 0.41 eV (46% of the mean size) in rev-vdW-DF2, 0.50 (55%) in r²SCAN+rVV10, 0.35 (39%) in optB88-vdW and 0.16 (18%) in RPBE. On average rev-vdW-DF2 put the 7 from the gas 0.56 eV (77%) too low, the 5 splittings on the surface 0.29 eV (31%) too low and the 3 recombinations 0.28 eV (22%) too high. In rev-vdW-DF2, 29 differences between them of over 0.2 eV (0.87 on average) were 58% off, and 86% had the right sign. So rev-vdW-DF2 missed our pass mark (0.2 eV and 25%, with differences under 50% off and 85% right in sign). RPBE met it. Trends between faces are barely tested. No measured case had a halogen, a precursor or a large ligand, or was on Mo or a silicide.", "In all 26 whole reactions that were checked against tabulated enthalpies (of metal halides, carbonyls and RuO₄), all four methods put the way from the gaseous precursor to the film too far uphill, by a mean 1.6 to 1.9 eV a molecule (47% to 57% of the mean size). Their spread doesn't show this error, and how it's shared among the steps is unknown.", "A random 162 steps were searched again on PET-MAD alone, about three times as hard and from another seed. In rev-vdW-DF2 its top was over 0.1 eV lower (about 14% of a typical barrier) in 24, and that much higher in 11. Only 10 of the lower ones were converged saddles that lead to the products, and those were at most 0.5 eV lower.", "As a test of the program alone, VASP made r²SCAN+rVV10 single points on the same structures for 1099 steps of smaller fragments without spin. Its barriers differed from our DFT code's by a mean 0.004 eV (0.6% of their mean size), and by at most 0.03."], "outcome": "The top is a saddle that was converged on DFT's forces, with a negative curvature along its mode. DFT relaxations from its two sides gave the structures before and after it. Those could stop at 0.05 eV/Å, so either may be a shelf and no true minimum.", "top_above_the_reactants_eV": {"rev-vdW-DF2": 0.63, "r²SCAN+rVV10": 0.8, "optB88-vdW": 0.6, "RPBE": 0.86, "range": "0.26 eV, 36% of their mean size (0.20 eV without RPBE)"}, "reaction_energy_eV": {"rev-vdW-DF2": -0.44, "r²SCAN+rVV10": -0.37, "optB88-vdW": -0.51, "RPBE": -0.43, "range": "0.14 eV, 32% of their mean size (0.14 eV without RPBE)", "signs": "agree"}, "rates": {"about": "By transition-state theory, at kT/h over the highest in free energy of the top and the two sides, with no tunnelling, diffusion or count of equivalent paths. Where two fragments meet, a constant is per site, and is to be multiplied by both coverages. The adsorbate's atoms vibrate harmonically on a rigid slab, with imaginary modes and those under 50 cm⁻¹ raised to that, which understates the entropy of what is loosely bound.", "°C": [200, 300, 400], "forward": {"rev-vdW-DF2_zero_point_change_to_the_top_eV": -0.01, "rev-vdW-DF2_prefactor_over_the_top_at_300_°C_per_s": "3.4e+12", "log10_rate_constant_per_s": {"rev-vdW-DF2": [5.9, 7.0, 7.9], "r²SCAN+rVV10": [4.1, 5.6, 6.6], "optB88-vdW": [6.2, 7.3, 8.1], "RPBE": [3.4, 5.0, 6.1], "range": [2.8, 2.3, 2.0], "range_without_RPBE": [2.1, 1.7, 1.5]}}, "backward": {"rev-vdW-DF2_zero_point_change_to_the_top_eV": -0.03, "rev-vdW-DF2_prefactor_over_the_top_at_300_°C_per_s": "4.9e+12", "log10_rate_constant_per_s": {"rev-vdW-DF2": [1.5, 3.5, 4.9], "r²SCAN+rVV10": [0.4, 2.6, 4.1], "optB88-vdW": [1.1, 3.2, 4.6], "RPBE": [-0.8, 1.5, 3.2], "range": [2.3, 2.0, 1.7], "range_without_RPBE": [1.1, 0.9, 0.8]}}}, "in_rev-vdW-DF2": {"apart": {"Al(iPr-amd)*": "Al to 3 Al and 2 Cu; N to 1 Al", "Al*": "Al to 3 Al and 2 Cu", "iPr-amd*": "N to 1 Al (×2)"}, "along_the_path": {"before": {"eV_against_the_top_on_the_structures_mesh": -0.16, "parting_Al1–N7_Å": 1.99, "bonded": "Al to 3 Al and 2 Cu; N to 1 Al (×2)"}, "top": {"eV_against_the_top_on_the_structures_mesh": 0.0, "parting_Al1–N7_Å": 2.53, "bonded": "Al to 2 Al and 1 Cu; N to 1 Al (×2)"}, "after": {"eV_against_the_top_on_the_structures_mesh": -0.5, "parting_Al1–N7_Å": 4.46, "bonded": "Al to 2 Al and 2 Cu; N to 1 Al (×2)"}}, "at_the_top": {"bonds_to_the_slab_Å": {"Al1–Cu(s)": [2.44], "Al1–Al(s)": [2.58, 3.07], "N7–Al(s)": [2.04], "N18–Al(s)": [2.02]}, "own_bonds_Å": {"C2–C6": 1.5, "C6–N7": 1.37, "N7–C8": 1.51, "C8–C10": 1.53, "C8–C14": 1.54, "C6–N18": 1.33, "N18–C19": 1.5, "C19–C21": 1.53, "C19–C25": 1.53}, "bader_charge_e": -0.49, "bader_charges_e": {"Al1": 0.58, "C2": 0.02, "C6": 0.96, "N7": -1.36, "C8": 0.28, "C10": 0.01, "C14": 0.01, "N18": -1.35, "C19": 0.3, "C21": 0.02, "C25": 0.01}, "work_function_eV": {"clean": 4.1, "with_it": 3.26}, "d_band_centre_of_the_bonded_atoms_when_clean_eV": -3.42, "largest_move_of_a_slab_atom_Å": 0.5, "wavenumbers_cm-1": "94i 50 55 58 79 87 123 136 144 147 162 168 182 202 210 218 245 256 284 313 328 399 408 419 439 471 545 566 687 742 791 859 889 904 908 929 932 986 997 1012 1100 1107 1111 1120 1141 1153 1282 1299 1303 1341 1347 1353 1357 1367 1371 1408 1414 1418 1426 1431 1432 1441 1442 1446 1456 1467 1491 2787 2834 2923 2934 2938 2943 2958 2982 2994 3000 3006 3009 3012 3017 3020 3076 3139", "structure_Å": "Al1 0.00 0.00 2.02; C2 -3.29 1.39 4.04; H3 -3.15 0.55 4.72; H4 -2.99 2.30 4.55; H5 -4.37 1.46 3.81; C6 -2.56 1.19 2.74; N7 -2.53 -0.05 2.16; C8 -2.99 -1.28 2.93; H9 -2.92 -2.07 2.15; C10 -2.05 -1.73 4.05; H11 -1.97 -1.02 4.88; H12 -1.04 -1.92 3.66; H13 -2.43 -2.68 4.45; C14 -4.46 -1.28 3.38; H15 -5.10 -0.68 2.71; H16 -4.84 -2.32 3.34; H17 -4.60 -0.92 4.41; N18 -1.95 2.21 2.14; C19 -1.73 3.53 2.82; H20 -1.19 4.10 2.04; C21 -0.75 3.44 3.99; H22 0.16 2.91 3.68; H23 -0.47 4.46 4.29; H24 -1.16 2.93 4.87; C25 -2.99 4.36 3.09; H26 -3.68 4.32 2.23; H27 -3.55 4.07 3.99; H28 -2.68 5.41 3.22; Cu(s) 1.03 0.94 0.02; Al(s) 0.30 -1.70 0.11; Al(s) -1.13 2.27 0.30; Al(s) -3.06 -0.43 0.23"}}, "notes": ["Whatever has over nine atoms other than H is in a wider cell than the rest. Each energy is taken against its own cell's clean slab."], "run_times": ["a search for a fragment's poses with the learned potential PET-MAD (166 atoms): 2,218 s on 16 vCPUs (Intel Xeon).", "a search for a step's saddles with the learned potential PET-MAD (166 atoms): 4,501 s on 16 vCPUs (Intel Xeon).", "rev-vdW-DF2 search for a saddle and its ends in our DFT code, with the learned potential PET-MAD choosing the steps (166 atoms): 1,834 s on 16 vCPUs (AMD EPYC).", "rev-vdW-DF2 relaxation of a slab in our DFT code (138 atoms): 83 s on 16 vCPUs (AMD EPYC).", "rev-vdW-DF2 single point on a slab in our DFT code, with a search for lower electronic states, 3 runs (138 to 166 atoms): 58 to 1,546 s each on 16 vCPUs (AMD EPYC, Intel Xeon).", "r²SCAN+rVV10 single point on a slab in our DFT code, with a search for lower electronic states, 2 runs (138 to 166 atoms): 311 to 512 s each on 16 vCPUs (AMD EPYC).", "optB88-vdW single point on a slab in our DFT code, with a search for lower electronic states, 2 runs (138 to 166 atoms): 104 to 238 s each on 16 vCPUs (AMD EPYC, Intel Xeon).", "RPBE single point on a slab in our DFT code, with a search for lower electronic states, 2 runs (138 to 166 atoms): 105 to 166 s each on 16 vCPUs (AMD EPYC, Intel Xeon).", "searches for saddles and their ends with a learned potential, and not DFT (166 atoms): 28 s on one shared H100.", "rev-vdW-DF2 force constants of an adsorbate by finite differences in our DFT code, 5 runs (166 atoms): 1,173 to 3,656 s each on 16 vCPUs (AMD EPYC, Intel Xeon)."]}